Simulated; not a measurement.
{"formula": "CaAg2SiTe4", "space_group": "I222", "property": "Bader charges", "method": {"name": "r²SCAN+rVV10, with Bader's analysis of the density", "program": "our DFT code", "known_error": "In our tests on over 100 crystals, our DFT code's and VASP's mean charges of an element differed by 0.01 e in the median, and by about 0.3 e at most, in perchlorates, where our DFT code's match a calculation with all the electrons."}, "notes": ["A Bader charge is not an oxidation state: in a salt it's usually smaller, and in an alloy it also counts how the atoms share the space.", "Our own script averages the atoms' charges, and gives any maximum of the density on a bond between two like atoms of a non-metal or metalloid to those atoms.", "Electrons between the atoms, as in an electride, count as an atom's unless the density has a maximum there.", "The values leave out spin–orbit coupling.", "The remaining notes are on the crystal's structure and ground state.", "r²SCAN+rVV10 puts Cu's and Ag's filled d levels too high, so such a compound's gap is typically 0.6 to 1.1 eV too narrow, and can close."], "values": {"mean_charges_e": {"Ag": 0.16, "Ca": 1.52, "Si": 0.87, "Te": -0.68}, "mean_basin_volumes_Å3": {"Ag": 23.4, "Ca": 16.4, "Si": 15.4, "Te": 39.0}}, "structure": {"cell": {"a": 7.522, "b": 7.887, "c": 7.908}, "sites": [["Ag", "4g", 0, 0.3125, 0], ["Ca", "2b", 0.5, 0, 0], ["Si", "2c", 0, 0, 0.5], ["Te", "8k", 0.1938, 0.1814, 0.3131]], "relaxed_in": "r²SCAN+rVV10", "starting_structure": "a calculated one from the Alexandria database"}, "ground_state": {"method": "r²SCAN+rVV10", "program": "our DFT code", "energy_above_hull_meV_per_atom": 70, "magnetic_order": "none"}, "run_times": {"this_property": ["Our DFT code, r²SCAN+rVV10 single point with Bader charges (8 atoms, 192 k-points): 27 s on 4 vCPUs (AMD EPYC)."]}}